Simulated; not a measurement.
{"formula": "Ag3Au12In", "space_group": "P-6m2", "property": "electric field gradients and quadrupole couplings", "method": {"name": "r²SCAN", "program": "dft", "known_error": "In our tests on 74 crystals, 83 quadrupole couplings of various elements lay typically 10% from the measured ones, and within 25% four times in five, though small ones can be far off."}, "notes": ["Spin–orbit coupling is left out, which can move the gradients at and beside Au and In. In our tests it moved some heavy elements' by next to nothing, and Bi's in Bi₂Se₃ by over half."], "caution": "Some of these results are doubtful; see the notes after them.", "structure": {"cell": {"a": 5.805, "c": 9.694}, "sites": [["Ag", "1a", 0, 0, 0], ["Ag", "2h", "1/3", "2/3", 0.248], ["Au", "3j", 0.5, 0.5, 0], ["Au", "3k", 0.1667, 0.8333, 0.5], ["Au", "6n", 0.8337, 0.1663, 0.2476], ["In", "1f", "2/3", "1/3", 0.5]], "relaxed_in": "r²SCAN", "starting_structure": "a calculated one, made by putting other elements into a structure from the Materials Project or the Crystallography Open Database and relaxing it with the learned potential PET-OMat"}, "values": {"sites": null}, "ground_state": {"method": "r²SCAN", "program": "dft", "energy_above_hull_meV_per_atom": 6, "magnetic_order": "none"}, "notes_on_the_results": {"notes": ["The gradients are for atoms at rest. Vzz is the tensor's principal value of largest size, in 10²¹ V/m², and η its asymmetry. C_Q is the size of eQVzz/h, for ¹⁹⁷Au, which has spin 3/2 and Q = +547 mb (Stone, IAEA, INDC(NDS)-0833, 2021). A site's number counts its element's sites in the structure's order. None is given as a value, since a gradient at Au didn't settle.", "At Au1, Vzz = −3.36 at right angles to c and η = 0.46, so ¹⁹⁷Au has C_Q = 44.5 MHz and its NQR line at 23.0 MHz. A coarser mesh of k-points changes it by 6%.", "The gradient at Au2 didn't settle, since its Vzz of about −7.32 changes by 2.56 on a coarser mesh of k-points.", "At Au3, Vzz = −6.67 at 39° to its shortest bond (to Au) and η = 0.51, so ¹⁹⁷Au has C_Q = 88.3 MHz and its NQR line at 46.0 MHz. A coarser mesh of k-points changes it by 10%.", "By Löwdin's projections, Au1's d orbitals hold 9.78 electrons, and dxy + dx²−y² − (dxz + dyz)/2 − dz² is +0.01, with z along the axis of Vzz; Au3's d orbitals hold 9.77 electrons, and dxy + dx²−y² − (dxz + dyz)/2 − dz² is +0.01, with z along the axis of Vzz. These counts move charge from anions to cations, so they compare only between sites with like neighbours, and to about 0.03 electron. A positive imbalance makes Vzz more positive, but uneven p orbitals, which aren't counted, often outweigh it.", "Vzz at other sites: Ag1 +0.22, Ag2 −0.06, In +3.37. Vzz at Ag and In is unsure, since it changes much with the k-points.", "At another element's site that isn't called unsure, a coarser mesh of k-points may change the gradient by up to a quarter, or by 0.04 × 10²¹ V/m² where it is small."]}, "run_times": {"this_property": ["r²SCAN single point with electric field gradients (16 atoms, 847 k-points, 800 eV cutoff): 51 s on 16 vCPUs (AMD EPYC).", "r²SCAN single point with electric field gradients (16 atoms, 405 k-points, 800 eV cutoff): 3.4 min on 4 vCPUs (Intel Xeon).", "r²SCAN single point (16 atoms, 405 k-points): 2.0 min on 4 vCPUs (Intel Xeon).", "Together these used 35 vCPU-minutes."]}}